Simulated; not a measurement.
{"formula": "NaBiCu2O4", "space_group": "P4/nmm", "property": "electric field gradients and quadrupole couplings", "method": {"name": "r²SCAN+U (U = 3 eV on Cu)", "program": "dft", "known_error": "In our tests on 74 crystals, none a known magnet or with a U, 83 quadrupole couplings lay typically 10% from the measured ones, but small ones can be far off, and in four salts with nearly degenerate d orbitals Fe's Mössbauer splittings were mostly 1.6 to 3 times too large."}, "notes": ["The gradients are for atoms at rest. Vzz is the tensor's principal value of largest size. A coupling is the size of eQVzz/h, for the isotope's tabulated quadrupole moment Q (Stone, IAEA, INDC(NDS)-0833, 2021, and for Bi arXiv:2503.19488). The gradients are calculated with harder PAW data than usual, which can change the gradients at elements other than Bi by about a tenth.", "Spin–orbit coupling is left out, which can move the gradients at and beside Bi. In our tests it moved some heavy elements' by next to nothing, and Bi's in Bi₂Se₃ by over half.", "The gradients are those of the magnetic state, whose order, uneven filling of the orbitals or slight distortion can give a site a gradient or an asymmetry that the structure's symmetry forbids. Where it makes a site's atoms differ, the largest is given. An NQR line leaves out the hyperfine field of that order, which would split it.", "The remaining notes are on the crystal's structure and ground state.", "In our tests on ten oxides and oxychlorides of divalent Cu, the gap in r²SCAN with a U missed measured ones by 0.4 eV on average, and was from 1.0 too narrow to 0.4 too wide.", "r²SCAN+U can choose the wrong magnetic order, or give one to a crystal that really has none.", "Where Cu is beyond divalent, the gap and the moments can be false: r²SCAN with a U gave both to LaCuO₃, whose films are paramagnetic metals (Wang et al., arXiv:2504.07369, 2025)."], "caution": "The crystal's structure or ground state is in some doubt; see the notes after the results.", "values": {"sites": {"Na": {"Vzz_1e21_V_per_m2": -0.67, "asymmetry": 0.0, "isotope": "23Na", "quadrupole_coupling_size_MHz": 1.68, "highest_NQR_line_MHz": 0.839}, "Bi": {"Vzz_1e21_V_per_m2": -47.4, "asymmetry": 0.0, "Vzz_axis": "along c", "isotope": "209Bi", "quadrupole_coupling_size_MHz": 483, "highest_NQR_line_MHz": 80.6}, "Cu": {"Vzz_1e21_V_per_m2": -5.57, "asymmetry": 0.16, "isotope": "63Cu", "quadrupole_coupling_size_MHz": 29.6, "highest_NQR_line_MHz": 14.9}, "O": {"Vzz_1e21_V_per_m2": -7.06, "asymmetry": 0.72, "isotope": "17O", "quadrupole_coupling_size_MHz": 4.37, "highest_NQR_line_MHz": 1.21}}}, "structure": {"origin_choice": 2, "cell": {"a": 7.338, "c": 4.136}, "sites": [["Na", "2a", 0.75, 0.25, 0], ["Bi", "2c", 0.25, 0.25, 0.0743], ["Cu", "4e", 0, 0, 0.5], ["O", "8i", 0.25, 0.505, 0.3394]], "relaxed_in": "r²SCAN+U (U = 3 eV on Cu)", "starting_structure": "a calculated one, made by putting other elements into a structure from the Materials Project or the Crystallography Open Database and relaxing it with the learned potential PET-OMat"}, "ground_state": {"method": "r²SCAN+U", "program": "dft", "energy_above_hull_meV_per_atom": 37, "magnetic_order": "antiferromagnetic"}, "notes_on_the_results": {"notes": ["By Löwdin's projections, Bi's p orbital along the axis of Vzz holds 0.81 electrons, and the two across it 0.57 each on average. These counts move charge from anions to cations, so they compare only between sites with like neighbours, and to about 0.03 electron. In our tests such counts followed large changes of a gradient, but not always those of about 10%.", "The remaining notes are on the crystal's structure and ground state.", "The electrons with a U may settle in several states, and this is the lowest that a search found in this cell."]}, "run_times": {"this_property": ["r²SCAN+U single point with electric field gradients (32 atoms, 5×5×5 k-mesh, spin-polarised, 800 eV cutoff): 1.8 min on 16 vCPUs (Intel Xeon).", "r²SCAN+U single point (32 atoms, 5×5×5 k-mesh, spin-polarised): 45 s on 16 vCPUs (Intel Xeon).", "Together these used 40 vCPU-minutes."]}}